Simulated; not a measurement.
{"material": "amorphous C₉₃H₇ at 2.508 g/cm³", "family": "covalent amorphous films", "design": {"base": "C", "second": "H", "second_percent": 7, "third": null, "third_percent": 0, "fourth": null, "fourth_percent": 0, "packing": 75}, "nominal_atomic_percent": {"C": 93.0, "H": 7.0}, "method": "One cell of this glass, which learned potentials quenched from the melt and DFT then relaxed. One cell's values scatter about the glass's. Springs hindered gas molecules from forming while it was hot, and where there is Si they also hinder any O from bonding to C or H. The density is an input. So fast a quench leaves far more dangling bonds than a real film has, and the composition may really crystallise or unmix. VASP then calculated the cells in r²SCAN+rVV10 at one k-point, without spin. A cell counts as relaxed if no force is over 0.15 eV/Å. A learned potential proposes how the ions follow a strain or a field, and directions in which it slides are pinned. That can leave one cell's modulus a fifth too high. The moduli are Voigt's averages, an upper bound. Neighbours are counted within 0.4 Å of the sum of their covalent radii but not across four-membered rings, and their means are over the atoms other than hydrogen. The mean bond length averages each kind of bond's median, and leaves out bonds to hydrogen. The formation energy is from the elements' crystals and molecules, whose runs had their own cutoff and k-meshes, with no correction. The electrons' responses are plain r²SCAN's. The spectrum is of independent electrons on a finer mesh, with the empty bands raised by HSE06's shift. The index is at 633 nm, from ε∞ in a finite field, with that spectrum's dispersion. A defect's absorption can pull a cell's index below √ε∞.", "check_against_measurements": {"summary": "Against measurements on deposited films, at their measured densities, this method's mean error, and its root-mean-square error in a change, were: Young's modulus 15% high and 31% (9 cases, and 4 with no value); index 31% high and 76% (10 cases, and 7 with no value); dielectric constant κ 4% low and 23% (13 cases, and 1 with no value). Over amorphous materials of all sorts, they were 1% high and 2% for 50 bond lengths, and 1% high and 13% for 53 coordination numbers. The index did no better than predicting no change. No formation energy or thermal conductivity was compared.", "properties": {"Young's modulus": {"bar": "missed, with an error in a change of 31%, against a bar of 22% and 143% for predicting no change", "least_change_taken_as_resolved": "37%"}, "dielectric constant κ": {"bar": "missed, with an error in a change of 23%, against a bar of 15% and 40% for predicting no change", "least_change_taken_as_resolved": "27%"}, "mean bond length": {"bar": "missed, with an error in a change of 2.7% among films, against a bar of 2% and 22% for predicting no change", "least_change_taken_as_resolved": "4%"}, "mean coordination number": {"bar": "missed, with an error in a change of 13% (15% among films), against a bar of 10% and 69% for predicting no change", "least_change_taken_as_resolved": "17%"}}, "failed": {"refractive index": "an error in a change of 76%, against a bar of 3.5% and 18% for predicting no change"}}, "atoms_in_the_cell": {"C": 98, "H": 8}, "density_g_per_cm3": 2.508, "youngs_modulus_gpa": 312.75, "mean_coordination": 3.184, "mean_bond_length_angstrom": 1.453, "formation_energy_ev_per_atom": 0.589, "pressure_gpa": 6.23, "bulk_modulus_gpa": 226.094, "shear_modulus_gpa": 123.183, "hse06_gap_between_levels_at_gamma_ev": 0.395, "failures": ["It gave no response to a field. Its gap in r²SCAN is under 0.25 eV, which is too narrow for a finite field."], "structure_from_the_learned_potential": {"cubic_cell_side_angstrom": 9.224, "positions_angstrom": {"C": [[3.285, 0.674, 3.285], [8.99, 4.85, 7.81], [7.565, 0.529, 4.825], [6.048, 2.792, 3.786], [1.008, 6.778, 0.577], [5.409, 5.129, 0.291], [2.455, 7.391, 7.061], [2.049, 5.215, 2.933], [0.829, 4.122, 8.33], [6.31, 5.198, 3.694], [8.574, 4.816, 6.419], [5.907, 8.023, 6.188], [3.83, 2.529, 1.642], [1.733, 4.485, 5.191], [7.845, 1.661, 8.882], [4.868, 7.098, 3.876], [6.979, 6.383, 7.859], [2.644, 6.547, 2.358], [2.693, 6.179, 7.774], [6.997, 6.938, 2.358], [2.001, 4.261, 1.61], [6.384, 9.145, 4.1], [6.009, 2.708, 5.192], [5.589, 2.739, 8.859], [5.277, 8.735, 8.441], [2.86, 0.205, 4.595], [4.996, 0.34, 0.492], [4.082, 7.436, 0.629], [0.996, 1.268, 9.001], [0.996, 5.927, 3.694], [2.517, 2.395, 5.278], [8.94, 6.045, 5.744], [2.11, 1.844, 8.046], [1.294, 7.111, 1.869], [3.434, 7.554, 3.307], [6.446, 1.803, 2.821], [4.039, 8.66, 1.22], [3.476, 3.924, 1.4], [7.539, 2.49, 2.073], [3.582, 5.317, 6.935], [5.784, 6.22, 8.677], [6.376, 1.124, 7.068], [9.195, 2.142, 7.076], [4.424, 4.119, 6.894], [4.418, 3.083, 7.935], [2.867, 7.245, 5.732], [6.097, 9.107, 1.504], [9.013, 1.288, 8.145], [1.611, 4.687, 0.237], [6.631, 3.618, 1.703], [8.284, 3.878, 4.183], [4.46, 1.806, 0.441], [4.99, 7.404, 8.799], [3.35, 6.276, 1.03], [8.349, 3.75, 5.569], [8.334, 1.974, 0.977], [8.695, 1.276, 3.989], [2.297, 8.655, 7.609], [3.64, 6.095, 5.755], [6.181, 0.466, 2.771], [2.462, 4.241, 3.981], [8.327, 5.976, 8.407], [0.457, 1.857, 1.0], [2.864, 2.908, 3.948], [4.171, 5.054, 0.954], [6.634, 1.879, 8.291], [3.521, 2.229, 8.478], [9.127, 8.21, 3.776], [2.869, 8.049, 4.618], [6.945, 7.136, 6.68], [5.925, 6.468, 3.051], [6.053, 3.958, 2.992], [2.319, 0.686, 7.034], [7.024, 1.655, 5.856], [8.227, 2.491, 6.207], [3.542, 8.803, 2.515], [0.889, 5.653, 5.0], [0.267, 6.945, 2.972], [5.768, 9.115, 7.187], [5.66, 8.193, 4.749], [2.586, 1.061, 5.676], [6.133, 3.884, 0.457], [7.812, 5.145, 3.604], [5.366, 3.918, 5.784], [8.169, 6.201, 2.764], [4.626, 6.022, 4.861], [5.53, 5.03, 4.923], [8.517, 2.685, 3.313], [2.19, 6.019, 9.165], [3.361, 2.053, 2.892], [7.973, 7.962, 0.408], [8.869, 6.833, 0.082], [8.143, 7.209, 5.812], [7.027, 7.989, 1.37], [0.058, 0.179, 3.187], [1.865, 3.389, 6.04], [8.35, 8.323, 4.985], [1.267, 2.96, 7.346]], "H": [[0.6, 0.229, 2.271], [1.091, 1.881, 1.859], [1.463, 3.398, 1.902], [0.222, 1.462, 4.77], [0.276, 2.907, 2.908], [1.287, 0.281, 0.129], [2.288, 8.624, 8.682], [7.993, 8.753, 8.901]]}}, "structure_relaxed_by_dft": {"cubic_cell_side_angstrom": 9.224, "positions_angstrom": {"C": [[3.291, 0.686, 3.325], [8.996, 4.847, 7.809], [7.577, 0.53, 4.819], [6.023, 2.783, 3.741], [0.987, 6.799, 0.57], [5.364, 5.125, 0.266], [2.421, 7.382, 7.081], [2.031, 5.223, 2.941], [0.837, 4.112, 8.322], [6.228, 5.162, 3.63], [8.587, 4.803, 6.419], [5.886, 8.022, 6.172], [3.746, 2.467, 1.614], [1.742, 4.487, 5.181], [7.964, 1.614, 8.913], [4.834, 7.092, 3.855], [6.945, 6.351, 7.845], [2.616, 6.561, 2.365], [2.69, 6.176, 7.798], [6.956, 6.916, 2.336], [1.954, 4.263, 1.633], [6.381, 9.153, 4.095], [6.063, 2.727, 5.156], [5.959, 2.979, 8.562], [5.237, 8.739, 8.439], [2.867, 0.21, 4.634], [4.943, 0.335, 0.506], [4.066, 7.411, 0.638], [1.109, 1.328, 9.068], [0.991, 5.942, 3.701], [2.565, 2.41, 5.322], [8.926, 6.043, 5.745], [2.195, 1.894, 8.068], [1.251, 7.113, 1.869], [3.408, 7.557, 3.321], [6.422, 1.805, 2.785], [4.033, 8.632, 1.252], [3.382, 3.895, 1.345], [7.529, 2.499, 2.048], [3.58, 5.315, 6.947], [5.73, 6.206, 8.641], [6.429, 1.095, 7.073], [0.031, 2.105, 7.082], [4.471, 4.129, 6.88], [4.578, 3.096, 7.913], [2.843, 7.239, 5.749], [6.088, 9.101, 1.505], [9.112, 1.263, 8.197], [1.58, 4.668, 0.238], [6.63, 3.628, 1.646], [8.215, 3.86, 4.206], [4.188, 1.685, 0.545], [4.941, 7.401, 8.768], [3.317, 6.259, 1.044], [8.387, 3.726, 5.596], [8.392, 1.977, 0.993], [8.704, 1.285, 3.956], [2.244, 8.652, 7.627], [3.619, 6.084, 5.761], [6.189, 0.457, 2.755], [2.462, 4.26, 3.99], [8.302, 5.958, 8.405], [0.533, 1.92, 1.053], [2.91, 2.92, 3.981], [4.134, 5.015, 0.955], [6.732, 1.896, 8.266], [3.656, 2.282, 8.489], [9.097, 8.212, 3.76], [2.853, 8.052, 4.641], [6.92, 7.097, 6.664], [5.859, 6.449, 3.005], [5.974, 3.939, 2.901], [2.365, 0.696, 7.079], [7.052, 1.643, 5.846], [8.277, 2.458, 6.22], [3.534, 8.81, 2.541], [0.885, 5.652, 5.002], [0.226, 6.944, 2.98], [5.814, 9.109, 7.199], [5.638, 8.218, 4.757], [2.635, 1.066, 5.719], [6.193, 3.937, 0.379], [7.766, 5.104, 3.591], [5.375, 3.932, 5.76], [8.124, 6.183, 2.779], [4.598, 6.019, 4.844], [5.499, 5.028, 4.881], [8.487, 2.694, 3.308], [2.153, 6.02, 9.187], [3.389, 2.063, 2.973], [7.933, 7.937, 0.385], [8.843, 6.829, 0.074], [8.136, 7.211, 5.82], [6.99, 7.961, 1.35], [0.027, 0.169, 3.139], [1.897, 3.382, 6.061], [8.339, 8.344, 4.984], [1.299, 2.965, 7.365]], "H": [[0.517, 0.187, 2.189], [1.116, 1.858, 1.951], [1.41, 3.406, 1.945], [0.244, 1.474, 4.719], [0.232, 2.999, 2.912], [1.427, 0.369, 0.265], [2.155, 8.597, 8.697], [7.911, 8.706, 8.85]]}}, "run_times": ["melt and quenches on learned NEPs in LAMMPS, and an anneal on PET-MAD-S 1.6, 6 runs (102 to 108 atoms): 4,312 to 5,409 s each on 4 vCPUs (AMD EPYC).", "r²SCAN+rVV10 relaxation in VASP, 4 runs (102 to 108 atoms): 305 to 1,126 s each on 16 vCPUs (AMD EPYC).", "r²SCAN response to a field in VASP, with no result: 49 s on 16 vCPUs (AMD EPYC).", "r²SCAN+rVV10 elastic constants in VASP, 4 runs (102 to 108 atoms): 548 to 968 s each on 16 vCPUs (AMD EPYC).", "HSE06 levels in VASP, 2 runs (106 to 107 atoms): 52 to 90 s each on 16 vCPUs (AMD EPYC, Intel Xeon).", "r²SCAN optical spectrum in VASP, 2 runs (106 to 107 atoms): 204 to 357 s each on 16 vCPUs (AMD EPYC, Intel Xeon).", "r²SCAN response to a field in VASP (107 atoms): 672 s on 16 vCPUs (Intel Xeon).", "r²SCAN+rVV10 force constants in VASP (107 atoms): 1,129 s on 16 vCPUs (AMD EPYC)."]}